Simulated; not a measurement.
{"formula": "Ag2PdF6", "space_group": "P4_2/mnm", "property": "Bader charges", "method": {"name": "r²SCAN, with Bader's analysis of the density", "program": "our DFT code", "known_error": "In our tests on over 100 crystals, our DFT code's and VASP's mean charges of an element differed by 0.01 e in the median, and by about 0.3 e at most, in perchlorates, where our DFT code's match a calculation with all the electrons."}, "notes": ["A Bader charge is not an oxidation state: in a salt it's usually smaller, and in an alloy it also counts how the atoms share the space.", "Our own script averages the atoms' charges, and gives any maximum of the density on a bond between two like atoms of a non-metal or metalloid to those atoms.", "The remaining notes are on the crystal's structure and ground state.", "r²SCAN puts Cu's and Ag's filled d levels too high, so such a compound's gap is typically 1 to 2 eV too narrow, and can close."], "structure": {"cell": {"a": 5.101, "c": 10.359}, "sites": [["Ag", "4e", 0, 0, 0.3374], ["Pd", "2a", 0, 0, 0], ["F", "4f", 0.2701, 0.2701, 0], ["F", "8j", 0.3173, 0.3173, 0.3606]], "relaxed_in": "r²SCAN", "starting_structure": "a calculated one from the Open Quantum Materials Database"}, "values": {"mean_charges_e": {"Ag": 0.94, "Pd": 1.78, "F": -0.61}, "mean_basin_volumes_Å3": {"Ag": 18.9, "Pd": 11.1, "F": 14.3}}, "ground_state": {"method": "r²SCAN", "program": "our DFT code", "energy_above_hull_meV_per_atom": 0, "magnetic_order": "none"}, "notes_on_the_results": {"notes": ["The remaining notes are on the crystal's structure and ground state.", "An estimate puts this formula's other structure higher. It rests on a stored DFT result in ABINIT's r²SCAN, shifted by a fit to the scale of our DFT code's r²SCAN. Only the shift depends on a structure that a learned potential relaxed."]}, "run_times": {"this_property": ["Our DFT code, r²SCAN single point with Bader charges (18 atoms, 150 k-points): 23 s on 4 vCPUs (AMD EPYC)."]}}